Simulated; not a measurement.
{"formula": "BeSiN2", "space_group": "Pna2_1", "property": "relaxed structure and ground state", "method": {"name": "vdW-DF3-opt2", "program": "VASP 6.6.1", "in_general": "The crystal is relaxed with density functional theory in VASP, a plane-wave PAW code, using vdW-DF3-opt2, a nonlocal van der Waals functional, with spin. DFT starts from a learned potential's guess (PET-MAD or PET-OMat) where that lies near the starting structure, and from the starting structure too where the guess goes far. A few collinear magnetic orders are tried wherever a moment survives, and the relaxation keeps the starting symmetry unless such an order lowers it. All this is at 0 K, for perfectly ordered crystals, without zero-point energy, spin–orbit coupling or a Hubbard U. VASP gives the energies, forces and stresses, and our own optimiser moves the atoms and the cell, with the stress corrected for the finite cutoff."}, "structure": {"cell": {"a": 4.983, "b": 5.752, "c": 4.687}, "sites": [["Be", "4a", 0.0831, 0.1253, 0], ["Si", "4a", 0.0857, 0.6251, -0.0006], ["N", "4a", 0.0836, 0.127, 0.378], ["N", "4a", 0.0799, 0.6231, 0.3748]], "relaxed_in": "vdW-DF3-opt2", "starting_structure": "a measured one from the Crystallography Open Database", "before_relaxation": {"space_group": "Pna2_1", "cell": {"a": 4.977, "b": 5.747, "c": 4.674}, "sites": [["Be", "4a", 0.083, 0.125, 0], ["Si", "4a", 0.083, 0.625, 0], ["N", "4a", 0.083, 0.125, 0.376], ["N", "4a", 0.083, 0.625, 0.376]]}}, "values": {"volume_Å3_per_atom": 8.4, "density_g_per_cm3": 3.22, "formation_energy_eV_per_atom": -1.389, "band_gap_eV": 5.12, "least_direct_gap_eV": 5.28, "magnetic_order": "none"}, "measured": ["Measured at an unlisted temperature: a = 4.977 Å, b = 5.747 Å and c = 4.674 Å (Eckerlin, Zeitschrift für anorganische und allgemeine Chemie 353, 225, 1967; COD 1535904). The relaxed volume is 0.5% larger. In the measured cell, the relaxed fractional coordinates put every atom within 0.02 Å of its measured place."], "notes_on_the_results": {"notes": ["Relaxed BeSiN₂: space group Pna2_1, 16 atoms in the primitive cell, 8.40 Å³ per atom, 3.22 g/cm³", "Neighbours: Be has 4 N (1 at 1.76, 2 at 1.77 and 1 at 1.78 Å) [BeN₄ tetrahedron]. Si has 4 N (1 at 1.74, 2 at 1.75 and 1 at 1.76 Å) [SiN₄ tetrahedron]. N1 has 2 Si at 1.74 and 1.75 Å and 2 Be at 1.77 Å. N2 has 2 Si at 1.75 and 1.76 Å and 2 Be at 1.76 and 1.78 Å. The shortest Be–Si distance is 2.86 Å, Be–Be 2.87 Å and Si–Si 2.88 Å.", "Formation energy: −1.389 eV per atom, from hcp Be (space group P6_3/mmc), Si (space group Fd-3m) and N₂ molecules.", "Magnetism: no moments survive from a start with parallel spins.", "Band gap (vdW-DF3-opt2): 5.12 eV, indirect, from Γ to a point near k = (0, 0.35, 0). The least direct gap is 5.28 eV, at a point near k = (0, 0.28, 0). Here k is in the reciprocal axes of the conventional cell."]}, "run_times": {"this_calculation": ["VASP, vdW-DF3-opt2 single point, 2 runs (16 atoms): 25 s (36 k-points, spin-polarised, light settings) and 34 s (150 k-points) on 32 vCPUs (AMD EPYC).", "The learned potential PET-OMat, finite-difference Hessian to precondition DFT's relaxation (16 atoms): 17 s on 4 vCPUs (AMD EPYC).", "VASP, vdW-DF3-opt2 relaxation (16 atoms, 36 k-points, 3 steps): 55 s on 32 vCPUs (AMD EPYC).", "VASP, vdW-DF3-opt2 single point with band energies (16 atoms, 72 k-points, bands at 133 k-points): 60 s on 32 vCPUs (AMD EPYC).", "Together these used 94 vCPU-minutes."]}}